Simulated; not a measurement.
{"formula": "CoNiIr", "space_group": "Imm2", "property": "band gap", "method": {"name": "HSE06, without phonons or spin–orbit coupling", "program": "dft", "known_error": "In our tests HSE06 closed several narrow gaps, of up to 0.3 eV, and an optical one of 0.75 eV. A zero can also be false where the real crystal has a lower symmetry."}, "notes": ["The remaining notes are on the crystal's structure and ground state.", "r²SCAN puts the magnetic metals Cr, Fe and Co too low in energy beside many of their compounds, so one that has been made can seem unstable, most of all where that element is among its competing phases.", "The magnetic orders were compared without spin–orbit coupling, which is strong on Ir, and can change which is lowest.", "r²SCAN can give a metal moments that are too large, or that the real one lacks, and can choose the wrong order."], "structure": {"cell": {"a": 2.596, "b": 3.648, "c": 7.671}, "sites": [["Co", "2a", 0, 0, 0], ["Ni", "2a", 0, 0, 0.335], ["Ir", "2a", 0, 0, 0.6669]], "relaxed_in": "r²SCAN", "starting_structure": "a calculated one from the Alexandria database"}, "values": {"band_gap_eV": 0.0}, "ground_state": {"method": "r²SCAN", "program": "dft", "energy_above_hull_meV_per_atom": 63, "band_gap_eV": 0.0, "band_gap_with_spin_orbit_eV": 0.0, "magnetic_order": "ferromagnetic"}, "notes_on_the_results": {"notes": ["Neither spin has a gap at the Fermi level in HSE06."]}, "run_times": {"this_property": ["HSE06 single point with band energies (3 atoms, 384 k-points, bands at 10 k-points, spin-polarised): 27 s on 16 vCPUs (Intel Xeon).", "HSE06 single point (3 atoms, 384 k-points, spin-polarised): 18 s on 16 vCPUs (AMD EPYC).", "Together these used 12 vCPU-minutes."]}}